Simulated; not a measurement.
{"formula": "Zr2Ti2N3", "space_group": "C2/m", "property": "electric field gradients and quadrupole couplings", "method": {"name": "r²SCAN", "program": "dft", "known_error": "In our tests on 74 crystals, 83 quadrupole couplings of various elements lay typically 10% from the measured ones, and within 25% four times in five, though small ones can be far off."}, "notes": ["The gradients are for atoms at rest. Vzz is the tensor's principal value of largest size. A coupling is the size of eQVzz/h, for the isotope's tabulated quadrupole moment Q (Stone, IAEA, INDC(NDS)-0833, 2021). A site's number counts its element's sites in the structure's order."], "caution": "Some of these results are doubtful; see the notes after them.", "values": {"sites": {"Zr": {"Vzz_1e21_V_per_m2": -1.29, "asymmetry": 0.21, "isotope": "91Zr", "quadrupole_coupling_size_MHz": 5.47, "highest_NQR_line_MHz": 1.63}, "Ti": {"Vzz_1e21_V_per_m2": -3.61, "asymmetry": 0.46, "isotope": "49Ti", "quadrupole_coupling_size_MHz": 21.6, "highest_NQR_line_MHz": 4.53}, "N1": {"Vzz_1e21_V_per_m2": -1.15, "asymmetry": 0.2, "Vzz_axis": "towards a neighbouring Ti", "isotope": "14N", "quadrupole_coupling_size_MHz": 0.57, "highest_NQR_line_MHz": 0.456}, "N2": {"Vzz_1e21_V_per_m2": -0.41, "asymmetry": 0.85, "Vzz_axis": "towards a neighbouring Ti", "isotope": "14N", "quadrupole_coupling_size_MHz": 0.202, "highest_NQR_line_MHz": 0.194}}}, "structure": {"cell": {"a": 10.708, "b": 3.157, "c": 5.309, "beta": 106.19}, "sites": [["Zr", "4i", 0.3843, 0, 0.1552], ["Ti", "4i", 0.1437, 0, 0.3518], ["N", "2a", 0, 0, 0], ["N", "4i", 0.2485, 0, 0.7461]], "relaxed_in": "r²SCAN", "starting_structure": "a calculated one from the Alexandria database"}, "ground_state": {"method": "r²SCAN", "program": "dft", "energy_above_hull_meV_per_atom": 0, "magnetic_order": "none"}, "notes_on_the_results": {"notes": ["By Löwdin's projections, N1's p orbital along the axis of Vzz holds 1.44 electrons, and the two across it 1.41 each on average; N2's p orbital along the axis of Vzz holds 1.42 electrons, and the two across it 1.41 each on average. These counts move charge from anions to cations, so they compare only between sites with like neighbours, and to about 0.03 electron. In our tests an imbalance of under 0.2 electron followed the gradient poorly.", "At Zr and Ti, a coarser mesh of k-points may change the gradient by up to a quarter, or by 0.04 × 10²¹ V/m² where it is small.", "Where the asymmetry is near 1, Vzz's sign and axis say little."]}, "run_times": {"this_property": ["r²SCAN single point with electric field gradients, 2 runs (7 atoms): 12 s (2,304 k-points) and 25 s (5,120 k-points) on 16 vCPUs (AMD EPYC).", "r²SCAN single point (7 atoms, 1,024 k-points): 24 s on 4 vCPUs (AMD EPYC).", "Together these used 11 vCPU-minutes."]}}